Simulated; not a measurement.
{"formula": "SmTe2", "space_group": "P4/nmm", "property": "surface energy and work function", "of": {"face": "(1 0 0)", "termination": "SmTe2, with SmTe2 at 2.23 Å beneath it as cut"}, "method": {"name": "r²SCAN+rVV10 on a slab", "program": "our DFT code", "known_error": "In our r²SCAN tests, work functions were 0.2 eV too low on average and up to 0.7 (37 faces of 16 crystals), and five elements' mean surface energies within 21% of measurement; compounds' are untested."}, "notes": ["The surface stress is rough: in our test on one face of a metal, it went from 0.8 to 1.9 N/m with the mesh and the thickness.", "The cut breaks 15.0 Sm–Te (3.28 to 3.30 Å) and 5.0 Te–Te (3.16 Å) bonds per nm², for the two new faces together.", "The slab is bare and stoichiometric. A learned potential (PET-OMat) chose its cut and starting positions, from which r²SCAN+rVV10 relaxed it, with its middle held. A reconstruction may have been missed, and no other thickness was tried.", "The values leave out spin–orbit coupling.", "The remaining notes are on the crystal's structure and ground state.", "Sm is calculated as trivalent, with its 4f electrons held in the core, so their moment and levels are left out. Its PAW file is pslibrary's, regenerated with an added f projector that was set by agreement with VASP.", "The ground state's values with spin–orbit coupling are our DFT code's without it, plus the changes that VASP finds in r²SCAN, since our DFT code can't add it with our PAW files that hold 4f electrons in the core."], "structure": {"origin_choice": 2, "cell": {"a": 4.466, "c": 8.971}, "sites": [["Sm", "2c", 0.25, 0.25, 0.2708], ["Te", "2a", 0.75, 0.25, 0], ["Te", "2c", 0.25, 0.25, 0.6299]], "relaxed_in": "r²SCAN+rVV10", "starting_structure": "a calculated one from the Materials Project", "slab": {"atoms": 24, "thickness_A": 17.9, "surface_cell": {"a": 4.47, "b": 8.97, "gamma": 90.0}}}, "values": {"surface_energy_J_per_m2": 0.68, "work_function_eV": 5.26, "tensile_surface_stress_averaged_over_directions_N_per_m": 0.8, "outer_atoms_move_out_from_slab_middle_A": {"Sm": -0.39, "Te": {"least": -0.03, "greatest": 0.44}}}, "ground_state": {"method": "r²SCAN+rVV10", "program": "our DFT code", "energy_above_hull_meV_per_atom": 16, "magnetic_order_without_4f_moments": "none"}, "notes_on_the_results": {"notes": ["Another cut of this face gives 0.71 J/m²."]}, "run_times": {"this_property": ["The learned potential PET-OMat, first guess at the structure, which DFT may not use (6 atoms): 7 s on 4 vCPUs (Intel Xeon).", "The learned potential PET-OMat, screening and relaxations of candidate slabs, 3 runs (at most 112 atoms): from 22 s (1 face) to 2.1 min (12 faces) on 16 vCPUs, summing to 3.1 min.", "Our DFT code, r²SCAN+rVV10 relaxation in a fixed cell, 4 runs (cell with vacuum): from 12 s (12 atoms, 81 k-points, 4 steps) to 2.7 min (48 atoms, 20 k-points, 5 steps) on 16 vCPUs (Intel Xeon), summing to 5.1 min.", "Our DFT code, r²SCAN+rVV10 single point, 8 runs: from 5 s (6 atoms, 1,352 k-points) to 1.8 min (30 atoms, 81 k-points, cell with vacuum) on 16 vCPUs, summing to 5.3 min.", "Our DFT code, r²SCAN+rVV10 single point with band energies (48 atoms, 42 k-points, bands at 17 k-points, cell with vacuum): 4.1 min on 16 vCPUs (Intel Xeon).", "Together these used 4.7 vCPU-hours.", "These runs were for 4 cuts of its faces together."]}}